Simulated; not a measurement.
{"formula": "TiRhPdAl", "space_group": "I-4m2", "property": "electric field gradients and quadrupole couplings", "method": {"name": "r²SCAN", "program": "our DFT code", "known_error": "In our tests on 74 crystals, 83 quadrupole couplings of various elements lay typically 10% from the measured ones, and within 25% four times in five, though small ones can be far off."}, "notes": ["The gradients are for atoms at rest. Vzz is the tensor's principal value of largest size. A coupling is the size of eQVzz/h, for the isotope's tabulated quadrupole moment Q (Stone, IAEA, INDC(NDS)-0833, 2021).", "The gradient at Pd is what is left of large parts that cancel. In our repeats of gradients over 0.3 × 10²¹ V/m² that passed our other checks, our DFT code's and VASP's sizes differed by over a quarter at 3 of 36 sites of Pd and 12 of 55 of Pt."], "caution": "Some of these results are doubtful; see the notes after them.", "values": {"sites": {"Ti": {"Vzz_1e21_V_per_m2": -0.02}, "Rh": {"Vzz_1e21_V_per_m2": -3.94, "asymmetry": 0.0}, "Pd": {"Vzz_1e21_V_per_m2": -1.61, "asymmetry": 0.0, "isotope": "105Pd", "quadrupole_coupling_size_MHz": 25.7, "highest_NQR_line_MHz": 7.71}, "Al": {"Vzz_1e21_V_per_m2": 0.2, "asymmetry": 0.0, "Vzz_axis": "along c", "isotope": "27Al", "quadrupole_coupling_size_MHz": 0.702, "highest_NQR_line_MHz": 0.211}}}, "structure": {"cell": {"a": 4.041, "c": 7.066}, "sites": [["Ti", "2a", 0, 0, 0], ["Rh", "2c", 0, 0.5, 0.25], ["Pd", "2d", 0, 0.5, 0.75], ["Al", "2b", 0, 0, 0.5]], "relaxed_in": "r²SCAN", "starting_structure": "a calculated one from the Alexandria database"}, "ground_state": {"method": "r²SCAN", "program": "our DFT code", "energy_above_hull_meV_per_atom": 27, "magnetic_order": "none"}, "notes_on_the_results": {"notes": ["By Löwdin's projections, Al's p orbital along the axis of Vzz holds 0.86 electrons, and the two across it 0.84 each on average. These counts move charge from anions to cations, so they compare only between sites with like neighbours, and to about 0.03 electron. In our tests an imbalance of under 0.2 electron followed the gradient poorly.", "At Ti, Rh and Pd, a coarser mesh of k-points may change the gradient by up to a quarter, or by 0.04 × 10²¹ V/m² where it is small.", "At Ti the asymmetry comes out as 0.00, and 49Ti's coupling and highest NQR line as 0.144 and 0.031 MHz. Only Vzz is given as a value, and it shows only that the gradient is near zero, since in a metal so small a one may be mostly the k-mesh's noise."]}, "run_times": {"this_property": ["Our DFT code, r²SCAN single point with electric field gradients (4 atoms, 18,000 k-points): 24 s on 16 vCPUs (AMD EPYC).", "Our DFT code, r²SCAN single point with electric field gradients (4 atoms, 6,400 k-points): 37 s on 4 vCPUs (AMD EPYC).", "Our DFT code, r²SCAN single point (4 atoms, 3,888 k-points): 25 s on 4 vCPUs (AMD EPYC).", "Together these used 11 vCPU-minutes."]}}